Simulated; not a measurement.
{"formula": "TiCoRhSn", "space_group": "F-43m", "property": "relaxed structure and formation energy", "method": {"name": "r²SCAN", "program": "dft", "known_error": "On magnetic metals in our tests, it missed measured formation enthalpies by 0.08 eV per atom and volumes by 2% on average. Its competing phases and elements may have used any of our builds. Put on one zero, their energies agreed within 0.13 meV per atom in nine of ten, but about one magnetic run in fifty ended in another state."}, "notes": ["A learned potential took the relaxation's first steps, and DFT finished it. No distortion of lower symmetry was looked for, except any that an order of spins or orbitals brings, so the crystal may be unstable against one.", "The values with spin–orbit coupling rest on a further run, with no atom moved and the spins started along c. All the others leave it out.", "The hull is built from a list of measured and predicted phases of these elements, in the same method. Most of those were relaxed by a learned potential and then loosely by DFT, which in a few left the potential's cell as it was.", "In our tests the cohesive energies of 22 transition metals missed by 0.4 eV per atom on average, and a compound carries its elements' errors in proportion.", "The states at the Fermi level are averaged over about 0.1 eV.", "Our list of phases has no other structure of this formula, so none was compared.", "r²SCAN puts the magnetic metals Cr, Fe and Co too low in energy beside many of their compounds, so one that has been made can seem unstable, most of all where that element is among its competing phases. In our tests, the formation energies of CoSb, Co₂P, Zr₂Co, HfCo₂, FeGe, FeSi and Cr₃Si lay about 0.1 to 0.2 eV per atom above measured ones, but those of Pt's alloys with Cr or Fe (CrPt₃, FePt, FePt₃ and Fe₃Pt) lay about as far below. r²SCAN puts grey tin, the reference for Sn, about 0.1 eV per atom too far below white tin, the metal (against the real difference in Mehl et al., arXiv:2010.07168). So a metal's formation energy can be about 0.1 eV too high for each Sn atom, as our fit to measured intermetallics also finds, with a wide scatter. That changes its energy above the hull only where elemental Sn is a competing phase.", "r²SCAN can give a metal moments that are too large, or that the real one lacks, and can choose the wrong order."], "caution": "Some of these results are doubtful; see the notes after them.", "values": {"formation_energy_eV_per_atom": -0.575, "energy_above_hull_meV_per_atom": 4, "cohesive_energy_eV_per_atom": 5.1, "band_gap_eV": 0.0, "states_at_fermi_level_per_eV_per_atom": 0.18, "unenhanced_sommerfeld_coefficient_mJ_per_K2_per_mol_of_atoms": 0.42, "density_g_per_cm3": 9.08, "volume_Å3_per_atom": 15.01, "magnetic_order": "ferromagnetic", "kind_of_order_is_decided_in_this_method": true, "net_moment_μB_per_formula_unit": 2.0, "formation_energy_with_spin_orbit_eV_per_atom": -0.572, "band_gap_with_spin_orbit_eV": 0.0, "states_at_fermi_level_with_spin_orbit_per_eV_per_atom": 0.18, "dimensions_of_bonding": 3, "is_polar": false, "nearest_neighbours_Å": {"Co–Sn": 2.69, "Ti–Co": 2.69, "Ti–Rh": 2.69}, "neighbours": {"Ti": "4 Co at 2.69 Å, 4 Rh at 2.69 Å and 6 Sn at 3.11 Å", "Co": "4 Sn at 2.69 Å, 4 Ti at 2.69 Å and 6 Rh at 3.11 Å", "Rh": "4 Ti at 2.69 Å, 4 Sn at 2.69 Å and 6 Co at 3.11 Å", "Sn": "4 Co at 2.69 Å, 4 Rh at 2.69 Å and 6 Ti at 3.11 Å"}, "lowest_mixture_of_other_formulas": [{"formula": "Co2TiSn", "space_group": "Fm-3m", "share_of_atoms": 0.5, "formation_energy_eV_per_atom": -0.373, "structure_is_from": "the Materials Project"}, {"formula": "Rh2TiSn", "space_group": "I4/mmm", "share_of_atoms": 0.5, "formation_energy_eV_per_atom": -0.783, "structure_is_from": "OQMD"}], "energy_above_that_mixture_meV_per_atom": 4}, "structure": {"cell": {"a": 6.216}, "sites": [["Ti", "4a", 0, 0, 0], ["Co", "4c", 0.25, 0.25, 0.25], ["Rh", "4d", 0.75, 0.75, 0.75], ["Sn", "4b", 0.5, 0.5, 0.5]], "relaxed_in": "r²SCAN", "before_relaxation": {"source": "a calculated one from the Alexandria database", "space_group": "I-4m2", "cell": {"a": 4.095, "c": 7.143}, "sites": [["Ti", "2a", 0, 0, 0], ["Co", "2c", 0, 0.5, 0.25], ["Rh", "2d", 0, 0.5, 0.75], ["Sn", "2b", 0, 0, 0.5]]}}, "notes_on_the_results": {"notes": ["The crystal's relaxation moved far from the starting structure.", "The crystal's relaxation began in space group I-4m2 with 4 atoms in the primitive cell, and ended within 0.03 Å of the higher symmetry of space group F-43m.", "The formation energy is relative to ω-Ti (lower in r²SCAN than its usual form), ferromagnetic fcc Co (lower in r²SCAN than its usual form), fcc Rh and grey Sn.", "It has no gap, as the valence and conduction bands overlap, by at least 0.24 eV.", "With spin–orbit coupling it has no gap, as the valence and conduction bands, of both spins together, overlap by at least 0.24 eV. Without it there is none, as they overlap by at least 0.24 eV. The two overlaps come from different k-points, so a change in them needn't all be the coupling's."]}, "run_times": {"relaxation_and_ground_state": ["The learned potential PET-OMat, first guess at the structure, which DFT may not use (4 atoms): 9 s on 4 vCPUs (Intel Xeon).", "r²SCAN single point, 10 runs: from 5 s (4 atoms, 8×8×8 k-mesh, light settings) to 39 s (8 atoms, 300 k-points, spin-polarised, light settings) on 4 vCPUs, summing to 3.1 min.", "r²SCAN single point, 2 runs (16 atoms, 128 k-points, spin-polarised, light settings): 9 to 50 s each on 16 vCPUs.", "r²SCAN relaxation, 2 runs (4 atoms, spin-polarised): 11 s (600 k-points, 4 steps) and 35 s (9×9×9 k-mesh, 6 steps) on 4 vCPUs (AMD EPYC).", "r²SCAN relaxation, 8 runs (spin-polarised): from 10 s (8 atoms, 192 k-points, 5 steps) to 3.1 min (16 atoms, 1,024 k-points, 2 steps) on 16 vCPUs (AMD EPYC), summing to 5.9 min.", "r²SCAN single point with band energies, 2 runs (4 atoms, 16×16×16 k-mesh, spin-polarised): 18 s (bands at 957 k-points) and 19 s (bands at 307 k-points) on 16 vCPUs (AMD EPYC).", "r²SCAN single point with band energies, 3 runs (4 atoms, 16×16×16 k-mesh, spin-polarised): from 39 s (bands at 21 k-points) to 67 s (bands at 37 k-points) on 4 vCPUs, summing to 2.8 min.", "r²SCAN single point with density of states (4 atoms, 13×13×13 k-mesh, spin-polarised): 48 s on 4 vCPUs (Intel Xeon).", "r²SCAN+SOC single point with density of states (4 atoms, 13×13×13 k-mesh): 62 s on 16 vCPUs (AMD EPYC).", "r²SCAN+SOC single point with band energies (4 atoms, 13×13×13 k-mesh, bands at 15 k-points): 48 s on 16 vCPUs (AMD EPYC).", "Together these used 3.0 vCPU-hours."]}}